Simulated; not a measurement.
{"material": "TiCr₂ on diamond(001)", "family": "contacts to diamond", "design": {"semiconductor": "diamond", "face": "(001)", "contact": "TiCr2", "termination": null}, "name": "TiCr₂ on diamond(001)", "semiconductor": "diamond", "semiconductor_face": "(001)", "contact": "TiCr2", "contact_structure": "relaxed from COD 1525361", "contact_space_group": "P6_3/mmc", "spin": "none, so any magnetic order is left out", "terminating_element": null, "segregated_element": null, "method": "Periodic cells of alternating semiconductor and contact, each with two interfaces and its own orientation of the contact, which takes the strain. The learned potential PET-MAD chose each cell's endings and arrangement. Our DFT code then relaxed all but the semiconductor's middle in r²SCAN (PAW, 480 eV). A barrier joins r²SCAN's Fermi level to the bulk's HSE06 band edges through the electrostatic potential in that middle, with spin–orbit coupling in the valence edge. It and the interface energy are means of the cell's two interfaces. The interface energy is against the bulk semiconductor and the strained contact, whose strain energy is the learned potential's, at the chemical potentials given, which are in the middle of any range that is left free, and against the pure element for any added atoms. That with no reservoir has each cell at the potentials that favour it least, of those that the two crystals allow. A relaxation has settled once its forces are under 0.12 eV/Å and the next step promises under 0.03 eV, or once they are under 0.35 eV/Å and two steps have gained under 0.03 eV.", "check_against_measurements": {"summary": "This method failed its comparison with measurements on such contacts. Against published hole barriers of 38 contacts on bare or terminated diamond, it was 0.62 eV off (root mean square), and 0.31 eV too high on average. The difference between two contacts or terminations was 0.66 eV off, which ties with the 0.67 eV of predicting none. Compounds and interface energies are unchecked. That comparison came before terminated faces were made to keep their order, and a rerun of most of those cases was no better. The calculated gap is 5.30 eV, against a measured 5.47 (as quoted by Baumann and Nemanich, Journal of Applied Physics 83, 2072, 1998). So these values are this method's, and aren't known to be a real contact's.", "properties": {}}, "notes": ["with one cell, the barrier is that of the arrangement found, and another search could give a different one", "every interface is clean and at 0 K; the search lets the outer 3 to 4 Å of each crystal mix, which for a reactive metal can take up most or all of the contact, as that may be only 11 Å thick", "the search is short and can miss the lowest arrangement, and the barriers have no image lowering or band bending", "the k-mesh is shifted to leave out the zone's centre, so states at a band's very edge aren't sampled; a negative barrier means that the Fermi level lies in the band, and its size is rough", "VASP supplied the band edges' small steps from the k-mesh to the true extrema, and the spin–orbit shift"], "electron_barrier_eV": 3.52, "hole_barrier_eV": 1.78, "hse06_band_gap_eV": 5.3, "interface_energy_J_per_m2": 3.11, "interface_energy_with_no_reservoir_J_per_m2": 3.21, "values_are": "means over the cells", "cells_without_a_result": 0, "barrier_standard_error_eV": 0.14, "barrier_standard_error_is": "from the 0.14 eV by which such a contact's cells usually scatter", "chemical_potentials_against_the_elements_eV": {"C": 0.0, "Ti": -0.12, "Cr": -0.06}, "cells": [{"contact_face": "(10-10)", "contact_strains_percent": [3.7, -3.0], "area_angstrom2": 38.0, "formula": "C116Cr24Ti16", "electron_barrier_eV": 3.52, "hole_barrier_eV": 1.78, "interface_energy_J_per_m2": 3.11, "rough_electron_barriers_at_the_semiconductors_upper_and_lower_faces_from_the_field_in_its_middle_eV": [3.38, 3.66], "k_mesh": [6, 4, 1], "largest_force_eV_per_angstrom": 0.317, "relaxation_settled": true, "thickest_mixed_layer_angstrom": 0.4, "contact_atoms": 40, "contact_atoms_over_3.6_angstrom_from_the_semiconductors": 24, "structure_from_the_learned_potential": {"lattice_angstrom": [[5.035, 0.0, 0.0], [0.0, 7.553, 0.0], [0.75, 2.512, 31.48]], "species": ["Cr", "Cr", "Cr", "Cr", "Ti", "Ti", "Cr", "C", "Ti", "Ti", "C", "C", "C", "C", "C", "C", "C", "C", "C", "C", "C", "C", "C", "C", "C", "C", "C", "C", "C", "C", "C", "C", "C", "C", "C", "C", "C", "C", "C", "C", "C", "C", "C", "C", "C", "C", "C", "C", "C", "C", "C", "C", "C", "C", "C", "C", "C", "C", "C", "C", "C", "C", "C", "C", "C", "C", "C", "C", "C", "C", "C", "C", "C", "C", "C", "C", "C", "C", "C", "C", "C", "C", "C", "C", "C", "C", "C", "C", "C", "C", "C", "C", "C", "C", "C", "C", "C", "C", "C", "C", "C", "C", "C", "C", "C", "C", "C", "C", "C", "C", "C", "C", "C", "C", "C", "C", "C", "C", "C", "C", "C", "C", "C", "C", "Ti", "Ti", "C", "Cr", "Ti", "Ti", "Cr", "Cr", "Cr", "Cr", "Cr", "Cr", "Ti", "Ti", "Cr", "Cr", "Ti", "Ti", "Cr", "Cr", "Cr", "Cr", "Cr", "Cr", "Ti", "Ti", "Cr", "Cr", "Ti", "Ti", "Cr", "Cr"], "cartesian_positions_angstrom": [[0.522, 4.413, -11.569], [0.522, 0.624, -11.568], [4.288, 2.522, -11.101], [1.841, 2.52, -10.657], [2.894, 0.201, -10.094], [2.894, 4.838, -10.095], [0.601, 6.3, -9.966], [3.533, 2.521, -9.408], [0.139, 3.972, -9.001], [0.134, 1.068, -9.002], [1.288, 2.516, -8.079], [3.734, 2.516, -8.005], [3.804, 5.464, -7.974], [3.806, 7.123, -7.969], [1.284, 7.089, -7.96], [1.287, 5.508, -7.966], [5.036, 2.518, -7.183], [2.499, 2.514, -7.18], [2.534, 5.138, -7.142], [2.539, 7.449, -7.135], [5.042, 5.131, -7.099], [5.038, 7.455, -7.098], [2.508, 3.809, -6.294], [2.511, 1.224, -6.287], [5.032, 3.814, -6.255], [5.031, 1.22, -6.256], [2.53, 6.293, -6.142], [5.046, 6.291, -6.135], [1.259, 3.788, -5.375], [3.771, 3.792, -5.378], [1.259, 1.238, -5.374], [3.771, 1.242, -5.371], [1.266, 6.292, -5.289], [3.776, 6.292, -5.285], [1.26, 2.517, -4.48], [3.774, 2.52, -4.48], [1.261, 5.027, -4.437], [3.775, 0.002, -4.438], [1.261, 0.002, -4.438], [3.777, 5.028, -4.433], [2.518, 0.0, -3.561], [2.518, 2.518, -3.561], [2.518, 5.036, -3.561], [0.0, 0.0, -3.561], [0.0, 2.518, -3.561], [0.0, 5.036, -3.561], [2.518, 1.259, -2.67], [2.518, 3.777, -2.67], [2.518, 6.294, -2.67], [0.0, 1.259, -2.67], [0.0, 3.777, -2.67], [5.036, 6.294, -2.67], [3.777, 6.294, -1.78], [3.777, 1.259, -1.78], [3.777, 3.777, -1.78], [1.259, 6.294, -1.78], [1.259, 1.259, -1.78], [1.259, 3.777, -1.78], [3.777, 7.553, -0.89], [3.777, 2.518, -0.89], [3.777, 5.036, -0.89], [1.259, 7.553, -0.89], [1.259, 2.518, -0.89], [1.259, 5.036, -0.89], [0.0, 5.036, 0.0], [0.0, 0.0, 0.0], [0.0, 2.518, 0.0], [2.518, 5.036, 0.0], [2.518, 0.0, 0.0], [2.518, 2.518, 0.0], [0.0, 6.294, 0.89], [0.0, 1.259, 0.89], [0.0, 3.777, 0.89], [2.518, 6.294, 0.89], [2.518, 1.259, 0.89], [2.518, 3.777, 0.89], [1.259, 3.777, 1.78], [1.259, 6.294, 1.78], [1.259, 1.259, 1.78], [3.777, 3.777, 1.78], [3.777, 6.294, 1.78], [3.777, 1.259, 1.78], [1.259, 5.036, 2.67], [1.259, 7.553, 2.67], [1.259, 2.518, 2.67], [3.777, 5.036, 2.67], [3.777, 7.553, 2.67], [3.777, 2.518, 2.67], [2.518, 2.518, 3.561], [2.518, 5.036, 3.561], [2.518, 0.0, 3.561], [5.036, 2.518, 3.561], [5.036, 5.036, 3.561], [5.036, 0.0, 3.561], [0.01, 1.258, 4.444], [0.004, 6.302, 4.448], [2.513, 6.298, 4.452], [2.509, 1.25, 4.449], [5.045, 3.781, 4.444], [2.512, 3.768, 4.446], [3.778, 1.259, 5.298], [3.781, 6.295, 5.312], [3.78, 3.777, 5.31], [1.254, 3.788, 5.373], [1.255, 6.292, 5.378], [1.257, 1.258, 5.362], [3.776, 0.018, 6.169], [3.779, 5.044, 6.16], [3.783, 2.497, 6.174], [1.248, 7.534, 6.27], [1.261, 2.54, 6.267], [1.257, 5.043, 6.328], [2.58, 2.51, 7.124], [4.971, 7.563, 7.122], [4.979, 2.513, 7.126], [2.58, 7.557, 7.121], [4.936, 5.04, 7.158], [2.616, 5.041, 7.154], [4.623, 6.298, 7.985], [2.926, 3.782, 7.989], [4.634, 3.783, 7.991], [2.92, 6.288, 7.993], [4.942, 1.261, 8.001], [2.623, 1.258, 8.009], [1.256, 7.453, 8.958], [1.261, 2.617, 8.96], [3.787, 1.263, 8.993], [1.252, 5.031, 10.029], [3.778, 3.535, 10.111], [3.776, 6.531, 10.113], [2.58, 1.254, 10.915], [4.974, 1.254, 10.917], [1.26, 6.89, 11.532], [1.26, 3.171, 11.533], [2.565, 5.033, 12.223], [4.99, 5.032, 12.22], [3.78, 2.697, 12.949], [3.781, 7.362, 12.951], [1.263, 1.254, 13.008], [3.778, 5.03, 14.3], [1.262, 3.6, 14.313], [1.261, 6.456, 14.314], [2.495, 1.254, 15.036], [0.028, 1.252, 15.035], [3.778, 3.135, 15.744], [3.78, 6.923, 15.744], [0.019, 5.03, 16.427], [2.495, 5.03, 16.456], [1.26, 2.68, 17.159], [1.261, 7.377, 17.158], [3.778, 1.254, 17.191], [1.318, 5.03, 18.464], [3.774, 3.574, 18.545], [3.773, 6.483, 18.544], [4.992, 1.256, 19.302], [2.537, 1.253, 19.282]]}, "structure_relaxed_in_r2scan": {"lattice_angstrom": [[5.035, 0.0, 0.0], [0.0, 7.553, 0.0], [0.672, 2.516, 31.48]], "species": ["Cr", "Cr", "Cr", "Cr", "Ti", "Ti", "Cr", "C", "Ti", "Ti", "C", "C", "C", "C", "C", "C", "C", "C", "C", "C", "C", "C", "C", "C", "C", "C", "C", "C", "C", "C", "C", "C", "C", "C", "C", "C", "C", "C", "C", "C", "C", "C", "C", "C", "C", "C", "C", "C", "C", "C", "C", "C", "C", "C", "C", "C", "C", "C", "C", "C", "C", "C", "C", "C", "C", "C", "C", "C", "C", "C", "C", "C", "C", "C", "C", "C", "C", "C", "C", "C", "C", "C", "C", "C", "C", "C", "C", "C", "C", "C", "C", "C", "C", "C", "C", "C", "C", "C", "C", "C", "C", "C", "C", "C", "C", "C", "C", "C", "C", "C", "C", "C", "C", "C", "C", "C", "C", "C", "C", "C", "C", "C", "C", "C", "Ti", "Ti", "C", "Cr", "Ti", "Ti", "Cr", "Cr", "Cr", "Cr", "Cr", "Cr", "Ti", "Ti", "Cr", "Cr", "Ti", "Ti", "Cr", "Cr", "Cr", "Cr", "Cr", "Cr", "Ti", "Ti", "Cr", "Cr", "Ti", "Ti", "Cr", "Cr"], "cartesian_positions_angstrom": [[0.578, 4.453, -11.573], [0.578, 0.585, -11.573], [4.325, 2.519, -11.109], [1.863, 2.519, -10.73], [2.953, 0.201, -10.131], [2.953, 4.836, -10.13], [0.664, 6.295, -9.96], [3.538, 2.518, -9.429], [0.13, 3.974, -9.022], [0.13, 1.064, -9.024], [1.259, 2.519, -8.062], [3.72, 2.52, -8.021], [3.794, 5.473, -7.98], [3.793, 7.119, -7.984], [1.28, 7.088, -7.962], [1.28, 5.504, -7.956], [5.025, 2.519, -7.166], [2.482, 2.521, -7.189], [2.536, 5.137, -7.136], [2.533, 7.448, -7.139], [5.04, 5.139, -7.093], [5.04, 7.448, -7.097], [2.51, 3.807, -6.294], [2.51, 1.229, -6.302], [5.03, 3.808, -6.259], [5.03, 1.226, -6.263], [2.532, 6.294, -6.142], [5.043, 6.295, -6.125], [1.26, 3.79, -5.37], [3.767, 3.788, -5.372], [1.261, 1.244, -5.377], [3.765, 1.246, -5.378], [1.27, 6.295, -5.282], [3.779, 6.294, -5.278], [1.26, 2.514, -4.476], [3.774, 2.514, -4.476], [1.261, 5.029, -4.437], [3.775, 0.01, -4.437], [1.261, 0.01, -4.438], [3.775, 5.027, -4.437], [2.518, 0.0, -3.561], [2.518, 2.518, -3.561], [2.518, 5.036, -3.561], [0.0, 0.0, -3.561], [0.0, 2.518, -3.561], [0.0, 5.036, -3.561], [2.518, 1.259, -2.67], [2.518, 3.777, -2.67], [2.518, 6.294, -2.67], [0.0, 1.259, -2.67], [0.0, 3.777, -2.67], [5.036, 6.294, -2.67], [3.777, 6.294, -1.78], [3.777, 1.259, -1.78], [3.777, 3.777, -1.78], [1.259, 6.294, -1.78], [1.259, 1.259, -1.78], [1.259, 3.777, -1.78], [3.777, 7.553, -0.89], [3.777, 2.518, -0.89], [3.777, 5.036, -0.89], [1.259, 7.553, -0.89], [1.259, 2.518, -0.89], [1.259, 5.036, -0.89], [0.0, 5.036, 0.0], [0.0, 0.0, 0.0], [0.0, 2.518, 0.0], [2.518, 5.036, 0.0], [2.518, 0.0, 0.0], [2.518, 2.518, 0.0], [0.0, 6.294, 0.89], [0.0, 1.259, 0.89], [0.0, 3.777, 0.89], [2.518, 6.294, 0.89], [2.518, 1.259, 0.89], [2.518, 3.777, 0.89], [1.259, 3.777, 1.78], [1.259, 6.294, 1.78], [1.259, 1.259, 1.78], [3.777, 3.777, 1.78], [3.777, 6.294, 1.78], [3.777, 1.259, 1.78], [1.259, 5.036, 2.67], [1.259, 7.553, 2.67], [1.259, 2.518, 2.67], [3.777, 5.036, 2.67], [3.777, 7.553, 2.67], [3.777, 2.518, 2.67], [2.518, 2.518, 3.561], [2.518, 5.036, 3.561], [2.518, 0.0, 3.561], [5.036, 2.518, 3.561], [5.036, 5.036, 3.561], [5.036, 0.0, 3.561], [0.01, 1.259, 4.443], [0.004, 6.291, 4.454], [2.514, 6.292, 4.453], [2.509, 1.261, 4.444], [5.038, 3.777, 4.458], [2.515, 3.78, 4.458], [3.776, 1.261, 5.295], [3.776, 6.298, 5.314], [3.776, 3.772, 5.313], [1.259, 3.785, 5.382], [1.26, 6.282, 5.381], [1.259, 1.261, 5.368], [3.776, 0.032, 6.175], [3.776, 5.032, 6.162], [3.776, 2.49, 6.174], [1.261, 7.536, 6.27], [1.261, 2.534, 6.273], [1.256, 5.034, 6.334], [2.582, 2.505, 7.125], [4.973, 7.566, 7.123], [4.973, 2.506, 7.12], [2.582, 7.567, 7.128], [4.941, 5.036, 7.162], [2.61, 5.037, 7.161], [4.596, 6.296, 7.982], [2.958, 3.774, 7.98], [4.596, 3.776, 7.981], [2.956, 6.297, 7.983], [4.952, 1.26, 8.043], [2.607, 1.26, 8.054], [1.254, 7.374, 8.969], [1.254, 2.698, 8.968], [3.787, 1.259, 8.98], [1.27, 5.036, 10.339], [3.78, 3.546, 10.118], [3.78, 6.526, 10.119], [2.541, 1.259, 10.78], [5.01, 1.259, 10.79], [1.263, 6.96, 11.561], [1.263, 3.11, 11.561], [2.58, 5.035, 12.212], [4.984, 5.035, 12.204], [3.777, 2.666, 12.92], [3.777, 7.405, 12.92], [1.257, 1.259, 12.994], [3.779, 5.035, 14.262], [1.261, 3.599, 14.321], [1.261, 6.47, 14.321], [2.495, 1.258, 15.046], [0.016, 1.258, 15.041], [3.777, 3.148, 15.731], [3.777, 6.922, 15.731], [0.022, 5.035, 16.429], [2.507, 5.035, 16.427], [1.251, 2.689, 17.144], [1.251, 7.38, 17.144], [3.771, 1.258, 17.175], [1.292, 5.034, 18.461], [3.75, 3.589, 18.529], [3.75, 6.48, 18.53], [4.992, 1.258, 19.299], [2.554, 1.258, 19.274]]}}], "notes_on_the_results": {"notes": ["the search could add or remove atoms at the chemical potentials given, as if from a reservoir, and the interface energy includes what that gained; had the two crystals been their only source, with pure elements left over, the same cells would give 3.21 J/m², or less if those elements reacted in turn"]}, "run_times": ["structure search with the learned potential PET-MAD (156 atoms): 1,111 s on 16 vCPUs (AMD EPYC).", "r²SCAN relaxation in our DFT code (156 atoms): 465 s on 16 vCPUs (AMD EPYC).", "r²SCAN single point in our DFT code (156 atoms): 655 s on 16 vCPUs (AMD EPYC)."]}